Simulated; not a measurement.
{"molecule": "W(CF3)F5", "what": "How pentafluoro(trifluoromethyl)tungsten ionises, takes up an electron and breaks into ions, in the gas", "formula": "CF8W", "ligands": {"CF3": "trifluoromethyl"}, "about": "Each species is calculated as one molecule in vacuum, in its lowest form found. Molecules are chosen to fill series, and some have never been made.", "series": ["The ions of WF5X, in the gas", "Ions by the loss of X from WF5X, in the gas", "Ions by the loss of F from WF5X, in the gas"], "method": {"program": "PySCF 2.15.1, with density fitting. Our own code converges most of its orbitals, by direct minimisation, moves the atoms, and does some of its sums in a faster order.", "structures": "Relaxed in ωB97X-D3(BJ) and def2-TZVP (def2-SVP on C and H past 12 atoms), with core potentials beyond Kr, and with diffuse s and p functions for an anion. Differences of its forces gave the harmonic vibrations. Hirshfeld's charges and spins rest on spherical, spin-restricted Hartree–Fock atoms in their ground configurations, with fractional fillings.", "search": "A neutral's shapes, conformers and spins were searched with the learned potential OrbMol-v2, and then with DFT. Each ion was relaxed in its likely spins, first in def2-SVP, from the neutral's structure, from forms that the potential proposed and, with up to 8 atoms, from stretched and bent ones. It's the lowest form that any start reached, even if its bonds changed. Other isomers weren't searched for, and may lie lower.", "energies": "Differences of single points on those structures, with all electrons and scalar relativity (X2C), in x2c-TZVPPall with diffuse s, p and d functions (on H, x2c-TZVPall with a diffuse s). Each electronic state is the lowest found in ωB97X-D3(BJ), and the other methods start from it. Open shells are unrestricted, and so is a singlet where that was found to lower it. The main method is ωB97M-V, whose VV10 term is added after convergence, and B2GP-PLYP is a double hybrid. Each species has the spin that is lowest in ωB97M-V, unless all three other functionals put another lower. PBE0, and r²SCAN more so, tend to spread a hole or an extra electron too widely, which makes such ions too stable. An anion counts only if it holds its electron, in ωB97M-V and at its own structure, since the energy of one that doesn't depends on the basis.", "shared_terms": "Every method's value includes the same spin–orbit shift, from two-component X2C with Boettger's screening, in a split-valence basis, with 30% exact and 70% non-collinear Slater exchange, whose spin part is scaled where a transition metal's spin would otherwise change. In tests that scaling itself lowered a state by up to 0.14 eV (2% of an ionisation energy), and which states had it isn't recorded. The shift can also miss much of a degenerate level's lowering, which matters most in small radicals of heavy metals. Adiabatic values and thresholds are for 0 K, with the same unscaled zero-point energies. Vertical ones have none. An affinity is positive where the anion lies below the neutral.", "neutrals_whose_search_was_refined_in_PBE0-D3(BJ)_in_dft": ["W(CF3)F5", "WF5", "CF3"]}, "checks_against_measurements": ["On 24 measured vertical ionisation energies of transition metals' compounds (d⁰ and d¹⁰ halides and oxides, metallocenes and two carbonyls), ωB97M-V is off by a mean of 0.22 eV (2.3%), which passes the limit of 5% that was set beforehand, as do its trends. It had no case like this one, so this counts as unchecked.", "On 23 measured adiabatic ionisation energies of transition metals' compounds (small oxides, carbonyls, Cp compounds and three monofluorides), ωB97M-V is off by a mean of 0.22 eV (2.9%), which passes the limit of 5% that was set beforehand, as do its trends. It had no case like this one, so this counts as unchecked.", "On 36 measured adiabatic electron affinities of transition metals' compounds (mostly oxides and carbonyls, with only two halides), ωB97M-V is off by a mean of 0.20 eV (9.8%), which passes the limit of 12% that was set beforehand, as do its trends. It had no case like this one, so this counts as unchecked.", "On 14 measured vertical detachment energies (two thirds of them of metal halides' closed-shell anions), ωB97M-V is off by a mean of 0.13 eV (2.7%), but that is too few to judge. It gave no value for 1 more. Its mean signed error is -2.0%, and its largest is 0.22 eV. Its differences between related molecules are 17% off, and 5 of the 5 that are clearly not zero have the right sign. The other methods' mean errors are PBE0-D3(BJ) 11.1% on 14, r²SCAN-D4 15.0% on 14, B2GP-PLYP-D3(BJ) 5.4% on 14, CCSD(T) 1.2% on 14.", "On 16 measured thresholds of dissociative ionisation (of halomethanes, three hydrides and three carbonyls), ωB97M-V is off by a mean of 0.25 eV (2.1%), which passes the limit of 3% that was set beforehand, as do its trends. It had no case like this one, so this counts as unchecked.", "Vertical affinities and the other thresholds have no check of their own."], "check_of_the_search": "120 of these molecules, of up to 25 atoms, were drawn at random and calculated again from other starts, with twice the search. Of 63 main-group ones, 59 kept their ionisation energies and adiabatic affinity within 0.05 eV (about 0.5% of an ionisation energy), and in 1 a value changed by over 0.2 eV or only one search found the ion. Of 57 with a transition metal, 54 kept their ionisation energies and adiabatic affinity within 0.05 eV (about 0.5% of an ionisation energy), and in none a value changed by over 0.2 eV or only one search found the ion.", "check_in_a_second_code": "Psi4 1.11 repeated ωB97M-V's single points for 56 small molecules drawn at random, from its own first guess and with no search for the electronic state. Of 99 adiabatic ionisation energies and affinities, 88 agree within 0.02 eV (about 0.2% of an ionisation energy, or 1% of an affinity), and 9 differ by over 0.1 eV. In 8 of those Psi4's total energies are the higher, as they would be if it stopped in a higher state. The median difference is 0.3 meV. ", "ionisation": {"vertical_ionisation_energy": {"eV": {"ωB97M-V": 12.21, "PBE0-D3(BJ)": 12.04, "r²SCAN-D4": 11.68, "B2GP-PLYP-D3(BJ)": 12.17}, "agreement": "They agree on its sign, and span 0.53 eV (4% of ωB97M-V's).", "of_which_eV": {"spin–orbit": 0.01}}, "adiabatic_ionisation_energy": {"the_ion_is": "rearranged", "eV": {"ωB97M-V": 9.14, "PBE0-D3(BJ)": 9.26, "r²SCAN-D4": 9.55, "B2GP-PLYP-D3(BJ)": 9.34}, "agreement": "They agree on its sign, and span 0.41 eV (4% of ωB97M-V's).", "of_which_eV": {"zero-point": 0.01, "spin–orbit": -0.05}}, "the_ion's_relaxation_from_the_neutral's_structure_in_ωB97M-V_eV": -3.02, "the_orbital_that_is_emptied_in_ωB97M-V": {"percent_on": {"F 2p": 52, "W 5d": 18, "C 2p": 16, "C 2s": 7, "beyond the free atoms' filled and partly filled shells": 5}, "rms_radius_Å": 1.7, "without_that_electron_it_is_a": "doublet"}, "notes": ["W(CF3)F5⁺ has 1 stretched or broken W–C bond (3.37 Å) and 1 new C–F contact at a bonding distance (1.45 Å).", "A spectrum is unlikely to show the adiabatic value, since that form is so unlike the neutral, and a barrier may lie between them.", "In the search's def2-SVP, the lowest form with the neutral's bonds is a doublet 1.5 eV higher, which may not be a minimum."]}, "attachment": {"vertical_electron_affinity": {"eV": {"ωB97M-V": 2.87, "PBE0-D3(BJ)": 2.68, "r²SCAN-D4": 2.31, "B2GP-PLYP-D3(BJ)": 2.7}, "agreement": "They agree on its sign, and span 0.56 eV (20% of ωB97M-V's).", "of_which_eV": {"spin–orbit": 0.01}}, "adiabatic_electron_affinity": {"eV": {"ωB97M-V": 3.84, "PBE0-D3(BJ)": 3.54, "r²SCAN-D4": 3.25, "B2GP-PLYP-D3(BJ)": 3.68}, "agreement": "They agree on its sign, and span 0.59 eV (15% of ωB97M-V's).", "of_which_eV": {"zero-point": 0.08, "spin–orbit": 0.04}}, "anion's_vertical_detachment_energy": {"eV": {"ωB97M-V": 4.47, "PBE0-D3(BJ)": 4.25, "r²SCAN-D4": 3.84, "B2GP-PLYP-D3(BJ)": 4.23}, "agreement": "They agree on its sign, and span 0.63 eV (14% of ωB97M-V's).", "of_which_eV": {"spin–orbit": 0.08}}, "the_ion's_relaxation_from_the_neutral's_structure_in_ωB97M-V_eV": -0.85, "the_extra_electron's_orbital_in_the_relaxed_anion_in_ωB97M-V": {"percent_on": {"W 5d": 69, "F 2p": 25, "beyond the free atoms' filled and partly filled shells": 6}, "rms_radius_Å": 1.4, "without_that_electron_it_is_a": "singlet"}}, "breaking": {"a_threshold_is": "The least energy that an electron has to bring, for two parts at rest in their lowest forms. An ion can appear later than that, since no barrier or rate of breaking is calculated, and attachment happens only at the molecule's resonances, which aren't calculated either. A negative threshold means that the step gives out energy. To break a bond into neutrals or an ion pair, an electron usually has to excite the molecule first, which can take several eV more than the energy given. Only the breaks that are listed were calculated, and another, such as one within a ligand or the loss of H2 or HX, may need less.", "breaks": [{"parts": [{"species": "WF5", "name": "tungsten pentafluoride", "spins": {"WF5": "doublet", "WF5⁺": "singlet", "WF5⁻": "triplet"}, "in_ωB97M-V_eV": {"adiabatic ionisation energy": 9.18, "adiabatic electron affinity": 2.35}}, {"species": "CF3", "name": "trifluoromethyl radical", "spins": {"CF3": "doublet", "CF3⁺": "singlet", "CF3⁻": "singlet"}, "in_ωB97M-V_eV": {"adiabatic ionisation energy": 8.91, "adiabatic electron affinity": 1.84}}], "thresholds": [{"bond dissociation energy at 0 K": "W(CF3)F5 → WF5 + CF3", "eV": {"ωB97M-V": 1.7, "PBE0-D3(BJ)": 1.67, "r²SCAN-D4": 1.97, "B2GP-PLYP-D3(BJ)": 1.74}, "agreement": "They agree on its sign, and span 0.30 eV (18% of ωB97M-V's).", "of_which_eV": {"zero-point": -0.11, "spin–orbit": -0.09}}, {"dissociative ionisation": "e⁻ + W(CF3)F5 → WF5⁺ + CF3 + 2 e⁻", "eV": {"ωB97M-V": 10.88, "PBE0-D3(BJ)": 10.68, "r²SCAN-D4": 10.67, "B2GP-PLYP-D3(BJ)": 10.74}, "agreement": "They agree on its sign, and span 0.21 eV (2% of ωB97M-V's).", "of_which_eV": {"zero-point": -0.05, "spin–orbit": -0.02}, "dissociation_energy_of_W(CF3)F5⁺_into_these_in_ωB97M-V_eV": 1.74}, {"dissociative ionisation": "e⁻ + W(CF3)F5 → WF5 + CF3⁺ + 2 e⁻", "eV": {"ωB97M-V": 10.61, "PBE0-D3(BJ)": 10.76, "r²SCAN-D4": 11.09, "B2GP-PLYP-D3(BJ)": 10.81}, "agreement": "They agree on its sign, and span 0.48 eV (5% of ωB97M-V's).", "of_which_eV": {"zero-point": -0.04, "spin–orbit": -0.09}, "dissociation_energy_of_W(CF3)F5⁺_into_these_in_ωB97M-V_eV": 1.47}, {"dissociative attachment": "e⁻ + W(CF3)F5 → WF5⁻ + CF3", "eV": {"ωB97M-V": -0.65, "PBE0-D3(BJ)": -0.57, "r²SCAN-D4": -0.15, "B2GP-PLYP-D3(BJ)": -0.53}, "agreement": "They agree on its sign, and span 0.50 eV (77% of ωB97M-V's).", "of_which_eV": {"zero-point": -0.14, "spin–orbit": -0.03}, "dissociation_energy_of_W(CF3)F5⁻_into_these_in_ωB97M-V_eV": 3.19}, {"dissociative attachment": "e⁻ + W(CF3)F5 → WF5 + CF3⁻", "eV": {"ωB97M-V": -0.14, "PBE0-D3(BJ)": 0.18, "r²SCAN-D4": 0.47, "B2GP-PLYP-D3(BJ)": 0.09}, "agreement": "They disagree on its sign, and span 0.61 eV (436% of ωB97M-V's).", "of_which_eV": {"zero-point": -0.19, "spin–orbit": -0.09}, "dissociation_energy_of_W(CF3)F5⁻_into_these_in_ωB97M-V_eV": 3.7}, {"ion pair": "e⁻ + W(CF3)F5 → WF5⁻ + CF3⁺ + e⁻", "eV": {"ωB97M-V": 8.27, "PBE0-D3(BJ)": 8.52, "r²SCAN-D4": 8.97, "B2GP-PLYP-D3(BJ)": 8.54}, "agreement": "They agree on its sign, and span 0.70 eV (8% of ωB97M-V's).", "of_which_eV": {"zero-point": -0.07, "spin–orbit": -0.03}}]}, {"parts": [{"species": "W(CF3)F4", "name": "tetrafluoro(trifluoromethyl)tungsten", "spins": {"W(CF3)F4": "doublet", "W(CF3)F4⁺": "singlet", "W(CF3)F4⁻": "triplet"}, "in_ωB97M-V_eV": {"adiabatic ionisation energy, to W(CF3)F4⁺ (rearranged)": 9.09, "adiabatic electron affinity": 3.04}, "notes": ["W(CF3)F4⁺ has 1 new W–F contact at a bonding distance (2.23 Å)."]}, {"species": "F", "name": "fluorine atom", "spins": {"F": "doublet", "F⁺": "triplet", "F⁻": "singlet"}, "in_ωB97M-V_eV": {"adiabatic ionisation energy": 17.43, "adiabatic electron affinity": 3.34}}], "thresholds": [{"bond dissociation energy at 0 K": "W(CF3)F5 → W(CF3)F4 + F", "eV": {"ωB97M-V": 4.29, "PBE0-D3(BJ)": 4.33, "r²SCAN-D4": 4.75, "B2GP-PLYP-D3(BJ)": 4.41}, "agreement": "They agree on its sign, and span 0.46 eV (11% of ωB97M-V's).", "of_which_eV": {"zero-point": -0.11, "spin–orbit": -0.04}}, {"dissociative ionisation": "e⁻ + W(CF3)F5 → W(CF3)F4⁺ (rearranged) + F + 2 e⁻", "eV": {"ωB97M-V": 13.39, "PBE0-D3(BJ)": 13.28, "r²SCAN-D4": 13.39, "B2GP-PLYP-D3(BJ)": 13.36}, "agreement": "They agree on its sign, and span 0.11 eV (1% of ωB97M-V's).", "of_which_eV": {"zero-point": -0.06, "spin–orbit": -0.03}, "dissociation_energy_of_W(CF3)F5⁺_into_these_in_ωB97M-V_eV": 4.24}, {"dissociative ionisation": "e⁻ + W(CF3)F5 → W(CF3)F4 + F⁺ + 2 e⁻", "eV": {"ωB97M-V": 21.72, "PBE0-D3(BJ)": 21.76, "r²SCAN-D4": 22.28, "B2GP-PLYP-D3(BJ)": 21.78}, "agreement": "They agree on its sign, and span 0.56 eV (3% of ωB97M-V's).", "of_which_eV": {"zero-point": -0.11, "spin–orbit": -0.04}, "dissociation_energy_of_W(CF3)F5⁺_into_these_in_ωB97M-V_eV": 12.58}, {"dissociative attachment": "e⁻ + W(CF3)F5 → W(CF3)F4⁻ + F", "eV": {"ωB97M-V": 1.25, "PBE0-D3(BJ)": 1.46, "r²SCAN-D4": 2.04, "B2GP-PLYP-D3(BJ)": 1.47}, "agreement": "They agree on its sign, and span 0.79 eV (63% of ωB97M-V's).", "of_which_eV": {"zero-point": -0.17, "spin–orbit": -0.01}, "dissociation_energy_of_W(CF3)F5⁻_into_these_in_ωB97M-V_eV": 5.09}, {"dissociative attachment": "e⁻ + W(CF3)F5 → W(CF3)F4 + F⁻", "eV": {"ωB97M-V": 0.96, "PBE0-D3(BJ)": 1.11, "r²SCAN-D4": 1.47, "B2GP-PLYP-D3(BJ)": 1.06}, "agreement": "They agree on its sign, and span 0.51 eV (53% of ωB97M-V's).", "of_which_eV": {"zero-point": -0.11, "spin–orbit": -0.04}, "dissociation_energy_of_W(CF3)F5⁻_into_these_in_ωB97M-V_eV": 4.8}, {"ion pair": "e⁻ + W(CF3)F5 → W(CF3)F4⁺ (rearranged) + F⁻ + e⁻", "eV": {"ωB97M-V": 10.05, "PBE0-D3(BJ)": 10.06, "r²SCAN-D4": 10.1, "B2GP-PLYP-D3(BJ)": 10.0}, "agreement": "They agree on its sign, and span 0.10 eV (1% of ωB97M-V's).", "of_which_eV": {"zero-point": -0.06, "spin–orbit": -0.02}}]}], "notes": ["In ωB97M-V the lowest dissociative ionisation here is e⁻ + W(CF3)F5 → WF5 + CF3⁺ + 2 e⁻, at 10.61 eV. Another is lower in PBE0-D3(BJ), r²SCAN-D4 and B2GP-PLYP-D3(BJ).", "In ωB97M-V the lowest dissociative attachment here is e⁻ + W(CF3)F5 → WF5⁻ + CF3, at -0.65 eV. It's the lowest in the other methods too."]}, "structures": [{"species": "W(CF3)F5", "spin": "singlet", "in_ωB97X-D3(BJ)": {"parts": [{"part": "W", "count": 1, "Hirshfeld_charge_e": 0.93}, {"part": "CF3", "count": 1, "distances_Å": {"W–C": 2.21}, "Hirshfeld_charge_e": -0.12}, {"part": "F", "count": 5, "distances_Å": {"W–F": 1.84}, "Hirshfeld_charge_e": -0.16}], "angles_degrees": {"C–W–F": [75, 80, 131, 132], "F–W–F": [80, 84, 86, 90, 130, 131, 140, 141]}, "zero_point_energy_eV": 0.731, "atoms_Å": "W 0.000 0.000 0.000; F 1.604 -1.598 -1.980; C 1.551 -1.428 -0.661; F 1.322 -2.626 -0.098; F 2.751 -0.984 -0.251; F 0.675 0.899 -1.457; F 0.145 1.693 0.719; F 0.812 -0.581 1.537; F -1.591 -0.246 0.903; F -0.940 -0.936 -1.275"}}, {"species": "W(CF3)F5⁺", "spin": "doublet", "⟨S²⟩_in_ωB97M-V": 0.75, "starts_relaxed": {"by the learned potential": 18, "by DFT": 4}, "in_ωB97X-D3(BJ)": {"parts": [{"part": "W", "count": 1, "Hirshfeld_charge_e": 1.08, "Hirshfeld_spin": 0.78}, {"part": "CF3", "count": 1, "distances_Å": {"W–C": 3.371}, "Hirshfeld_charge_e": 0.33, "Hirshfeld_spin": 0.01}, {"part": "F", "count": 1, "distances_Å": {"W–F": 2.253}, "Hirshfeld_charge_e": -0.03, "Hirshfeld_spin": 0.01}, {"part": "F", "count": 2, "distances_Å": {"W–F": 1.812}, "Hirshfeld_charge_e": -0.1, "Hirshfeld_spin": 0.08}, {"part": "F", "count": 2, "distances_Å": {"W–F": 1.799}, "Hirshfeld_charge_e": -0.09, "Hirshfeld_spin": 0.02}], "angles_degrees": {"C–W–F": [19, 74, 78, 96, 157], "F–W–F": [77, 82, 96, 106, 109, 134, 176]}, "zero_point_energy_eV": 0.741, "atoms_Å": "W 0.000 0.000 0.000; F 3.225 -0.904 -2.583; C 2.829 -1.192 -1.393; F 2.007 -2.210 -1.364; F 3.788 -1.307 -0.539; F 2.040 -0.058 -0.955; F 0.530 1.731 0.078; F 0.850 -0.926 1.287; F -1.640 -0.067 0.757; F -0.533 -0.387 -1.673"}}, {"species": "W(CF3)F5⁻", "spin": "doublet", "⟨S²⟩_in_ωB97M-V": 0.75, "starts_relaxed": {"by the learned potential": 18, "by DFT": 3}, "in_ωB97X-D3(BJ)": {"parts": [{"part": "W", "count": 1, "Hirshfeld_charge_e": 0.66, "Hirshfeld_spin": 0.78}, {"part": "CF3", "count": 1, "distances_Å": {"W–C": 2.241}, "Hirshfeld_charge_e": -0.4, "Hirshfeld_spin": 0.03}, {"part": "F", "count": 2, "distances_Å": {"W–F": 1.914}, "Hirshfeld_charge_e": -0.28, "Hirshfeld_spin": 0.07}, {"part": "F", "count": 1, "distances_Å": {"W–F": 1.935}, "Hirshfeld_charge_e": -0.3, "Hirshfeld_spin": 0.05}, {"part": "F", "count": 2, "distances_Å": {"W–F": 1.855}, "Hirshfeld_charge_e": -0.2, "Hirshfeld_spin": 0.0}], "angles_degrees": {"C–W–F": [82, 88, 91, 92, 175], "F–W–F": [89, 91, 92, 97, 170, 177]}, "zero_point_energy_eV": 0.649, "atoms_Å": "W 0.000 0.000 0.000; F 2.428 -1.890 -0.087; C 2.152 -0.585 0.227; F 2.647 -0.425 1.495; F 3.002 0.147 -0.563; F 0.274 0.361 -1.860; F -1.806 0.674 -0.169; F 0.662 1.668 0.468; F -0.362 -0.416 1.833; F -0.361 -1.766 -0.426"}}], "run_times": ["ωB97X-D3(BJ) relaxations of a neutral species, with its vibrations, and its single points in four functionals and with spin–orbit coupling, and its ions at that structure, its Hartree–Fock orbitals and its dipole in small fields, in PySCF, 3 runs (6 to 10 atoms): 899 to 1,845 s each on 8 vCPUs (AMD EPYC, Intel Xeon).", "search over the ions' shapes, conformers and spins, with the learned potential OrbMol-v2, 4 runs (4 to 10 atoms): 17 to 42 s each on 4 vCPUs (AMD EPYC).", "ωB97X-D3(BJ) relaxations of a cation, with its vibrations, and its single points in four functionals and with spin–orbit coupling, in PySCF, 3 runs (6 to 10 atoms): 441 to 1,674 s each on 8 vCPUs (AMD EPYC, Intel Xeon).", "ωB97X-D3(BJ) relaxations of an anion, with its vibrations, and its single points in four functionals and with spin–orbit coupling, in PySCF, 3 runs (6 to 10 atoms): 1,505 to 3,642 s each on 8 vCPUs (AMD EPYC).", "ωB97X-D3(BJ) relaxations of a neutral species, with its vibrations, and its single points in four functionals and with spin–orbit coupling, and its ions at that structure, its Hartree–Fock orbitals and its dipole in small fields, in PySCF, 2 runs (1 to 4 atoms): 14 to 141 s each on 4 vCPUs (AMD EPYC).", "ωB97X-D3(BJ) relaxations of a cation, with its vibrations, and its single points in four functionals and with spin–orbit coupling, in PySCF, 2 runs (1 to 4 atoms): 10 to 104 s each on 4 vCPUs (AMD EPYC).", "ωB97X-D3(BJ) relaxations of an anion, with its vibrations, and its single points in four functionals and with spin–orbit coupling, in PySCF, 2 runs (1 to 4 atoms): 13 to 121 s each on 4 vCPUs (AMD EPYC).", "search over shapes, conformers and spins, with the learned potential OrbMol-v2 (9 atoms): 20 s on 4 vCPUs (AMD EPYC)."]}